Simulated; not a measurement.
{"formula": "YPdBi", "space_group": "F-43m", "property": "point defect", "of": {"defect": "Y vacancy"}, "method": {"name": "r²SCAN supercell at one k-point, searched from several starting structures in PBEsol, corrected for its size, and set against HSE06's band edges", "program": "VASP 6.6.1, with our DFT code for the band edges and the permittivity, and pydefect 0.10.1 for the correction", "known_error": "This sort of defect wasn't checked systematically, but donors' levels deeper than 0.1 eV were 0.4 eV from measured ones on average, and anion vacancies' 0.6 eV; formation energies were 0.5 eV off for Schottky and Frenkel pairs, nearly all in halides, and a like calculation of neutral oxygen vacancies was 0.8 eV off."}, "notes": ["Charges from +3 to −3 were calculated, in a supercell of 48 atoms whose images lie 11.6 Å apart. There, at one mean-value k-point, away from Γ, VASP relaxed 18 defect structures with PBEsol, and then, with r²SCAN, the best at each charge that the defect held. A relaxation stops, often at its first step in the second functional, once it is predicted to gain under 4 meV more in the first or 8 meV in the second, and that gain is counted. One that runs out of steps may have up to 50 meV left. The size correction (after Kumagai and Oba) uses a static permittivity of 19.9, from our DFT code's perturbation theory with r²SCAN. That functional gives this crystal a direct gap of only 0.18 eV, so the permittivity is a rough one, from a coarse k-mesh that avoids the points of high symmetry.", "This method can miss carriers that trap themselves on low-spin Co in its oxides, so it may miss one on Pd here, and a shallow level may in truth be deep.", "The remaining notes are on the crystal's structure and ground state.", "The ground state's two gaps alone don't show whether spin–orbit coupling has inverted the bands.", "Without spin–orbit coupling, the gap in r²SCAN of a compound of Pb, Bi or Po can be far wider than the real one, as it is in PbTe and Bi₂Te₃.", "With spin–orbit coupling a gap in r²SCAN is usually too narrow, unless the bands are inverted, so it needn't be nearer the real one than the gap without."], "caution": "Some of these results are doubtful; see the notes after them.", "structure": {"cell": {"a": 6.686}, "sites": [["Y", "4a", 0, 0, 0], ["Pd", "4c", 0.25, 0.25, 0.25], ["Bi", "4b", 0.5, 0.5, 0.5]], "relaxed_in": "r²SCAN", "starting_structure": "a calculated one from the Materials Project"}, "values": {"host_band_gap_eV": 0.3, "stable_charges": [0, -1, -2, -3], "transition_levels": [{"charges": "0/-1", "above_valence_band_eV": 0.01, "below_conduction_band_eV": 0.3, "kind": "shallow acceptor"}, {"charges": "-1/-2", "above_valence_band_eV": 0.04, "below_conduction_band_eV": 0.27, "kind": "shallow acceptor"}, {"charges": "-2/-3", "above_valence_band_eV": 0.08, "below_conduction_band_eV": 0.22, "kind": "shallow acceptor"}], "formation_energy_with_fermi_level_at_valence_band_top_eV": {"0": 1.21, "-1": 1.22, "-2": 1.25, "-3": 1.33}, "formation_energy_with_fermi_level_in_mid_gap_eV": 0.88, "growth_for_these_energies": {"favours_the_defect": "most", "chemical_potentials_from_elements_at_0_K_eV": {"Y": -2.56}, "in_equilibrium_with": ["solid PdBi from the Materials Project"]}, "opposite_growth": {"chemical_potentials_from_elements_at_0_K_eV": {"Y": -0.98}, "in_equilibrium_with": ["solid YBi from the Materials Project", "solid Y₃Pd₅ from Alexandria"], "adds_to_formation_energy_eV": 1.58}}, "ground_state": {"method": "r²SCAN", "program": "our DFT code", "energy_above_hull_meV_per_atom": 0, "magnetic_order": "none"}, "notes_on_the_results": {"notes": ["Aligned by the mean electrostatic potential, HSE06's valence-band top lies 0.10 eV below r²SCAN's, and its conduction-band bottom 0.04 eV above r²SCAN's, whose gap is 0.17 eV with the supercell's settings. These values leave out spin–orbit coupling, which narrows the ground state's gap by 0.12 eV. Unless it is said below, a deep level stays put while those edges move, so its depth changes by that edge's shift.", "The level (0/−1) is shallow: no deeper state of its hole was found by a search that began in PBEsol, and a hydrogen-like model with a calculated band mass of 0.26 free-electron masses binds it by under 0.01 eV. The level (−1/−2) is shallow: no deeper state of its hole was found by a search that began in PBEsol, and a hydrogen-like model with a calculated band mass of 0.26 free-electron masses binds it by roughly 0.036 eV. The level (−2/−3) is shallow: no deeper state of its hole was found by a search that began in PBEsol, and a hydrogen-like model with a calculated band mass of 0.26 free-electron masses binds it by roughly 0.081 eV.", "At a charge of −3, its 4 nearest Pd (at first 2.90 Å away) move about 0.1 Å outwards, and its 6 nearest Bi (at first 3.34 Å away) move about 0.1 Å inwards.", "With the Fermi level at the valence-band top, the formation energy is 2.45 eV at a charge of +1. By these runs that charge is never stable, and in a larger cell the defect may not keep it."]}, "run_times": {"this_property": ["Our DFT code, r²SCAN single point (3 atoms, 5×5×5 k-mesh): 5 s on 4 vCPUs (AMD EPYC).", "Our DFT code, HSE06 single point with band energies, 4 runs (3 atoms, 6×6×6 k-mesh): from 14 s (bands at 1 k-point) to 19 s (bands at 2 k-points) on 16 vCPUs (AMD EPYC), summing to 68 s.", "Our DFT code, r²SCAN single point with band energies (3 atoms, 6×6×6 k-mesh, bands at 4 k-points): 6 s on 4 vCPUs (AMD EPYC).", "Our DFT code, r²SCAN DFPT permittivity and Born charges with their ground state (3 atoms, 5×5×5 k-mesh): 35 s on 4 vCPUs (AMD EPYC).", "Our DFT code, r²SCAN DFPT Γ-point phonons with their ground state (3 atoms, 5×5×5 k-mesh): 47 s on 4 vCPUs (AMD EPYC).", "pydefect, finite-size charge corrections, 18 runs: 2 to 3 s each on 4 vCPUs, summing to 40 s.", "Its runs, timed or not, include those on the perfect crystal, and any on an element, but not those behind its hull of competing phases."]}}